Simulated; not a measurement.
{"formula": "LaScTaIr2", "space_group": "I-4m2", "property": "electric field gradients and quadrupole couplings", "method": {"name": "r²SCAN", "program": "dft", "known_error": "These runs use's own PAW data, which differ from the ground state's."}, "notes": ["The gradients are for atoms at rest. Vzz is the tensor's principal value of largest size. A coupling is the size of eQVzz/h, for the isotope's tabulated quadrupole moment Q (Stone, IAEA, INDC(NDS)-0833, 2021).", "Spin–orbit coupling is left out, which can move the gradients at and beside Ta and Ir. In our tests it moved some heavy elements' by next to nothing, and Bi's in Bi₂Se₃ by over half."], "caution": "Some of these results are doubtful; see the notes after them.", "structure": {"cell": {"a": 4.45, "c": 10.831}, "sites": [["La", "2a", 0, 0, 0], ["Sc", "2c", 0, 0.5, 0.25], ["Ta", "2d", 0, 0.5, 0.75], ["Ir", "4e", 0, 0, 0.378]], "relaxed_in": "r²SCAN", "starting_structure": "a calculated one from the Alexandria database"}, "values": {"sites": {"La": {"Vzz_1e21_V_per_m2": 5.82, "asymmetry": 0.0, "isotope": "139La", "quadrupole_coupling_size_MHz": 29.0, "highest_NQR_line_MHz": 6.21}, "Sc": {"Vzz_1e21_V_per_m2": 4.89, "asymmetry": 0.0, "isotope": "45Sc", "quadrupole_coupling_size_MHz": 26.0, "highest_NQR_line_MHz": 5.57}, "Ta": {"Vzz_1e21_V_per_m2": 17.5, "asymmetry": 0.0, "isotope": "181Ta", "quadrupole_coupling_size_MHz": 1340, "highest_NQR_line_MHz": 287}, "Ir": {"Vzz_1e21_V_per_m2": -21.3, "asymmetry": 0.6, "Vzz_axis": "along c (towards a neighbouring Ir)", "isotope": "191Ir", "quadrupole_coupling_size_MHz": 419, "highest_NQR_line_MHz": 222}}}, "ground_state": {"method": "r²SCAN", "program": "dft", "energy_above_hull_meV_per_atom": 62, "magnetic_order": "none"}, "notes_on_the_results": {"notes": ["By Löwdin's projections in the DFT code, Ir's d orbitals hold 8.02 electrons, and dxy + dx²−y² − (dxz + dyz)/2 − dz² is +0.02, with z along the axis of Vzz. These counts move charge from anions to cations, so they compare only between sites with like neighbours, and to about 0.03 electron. A positive imbalance makes Vzz more positive, but uneven p orbitals, which aren't counted, often outweigh it.", "The gradient at Ir is less sure than the known error says.", "At La, Sc and Ta, a coarser mesh of k-points may change the gradient by up to a quarter, or by 0.04 × 10²¹ V/m² where it is small."]}, "run_times": {"this_property": ["r²SCAN single point with electric field gradients (5 atoms, 3,888 k-points): 1.8 min on 4 vCPUs (Intel Xeon).", "r²SCAN single point with electric field gradients on a coarser k-mesh as a check (5 atoms, 1,600 k-points): 73 s on 4 vCPUs (Intel Xeon).", "r²SCAN single point (5 atoms, 864 k-points): 24 s on 4 vCPUs (AMD EPYC).", "Together these used 14 vCPU-minutes."]}}